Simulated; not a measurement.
{"material": "Pnnm Zr₂Se(110) on Pnnm CuSe₂(010)", "family": "joints between two conductors", "design": {"substrate": "CuSe2", "film": "Zr2Se", "fit": 1}, "method": "One abrupt interface between two stoichiometric slabs in vacuum, at 0 K, with the film strained to the substrate. Indices are on the axes of each space group's standard setting. Each crystal was relaxed beforehand in r²SCAN+rVV10 in VASP. The learned potential PET-MAD ranked its faces and endings, and with D3 chose the arrangement, and but for magnetic metals and some other magnets set the film's thinning and inner displacements and each slab's far face, which DFT holds as they are. r²SCAN+rVV10 in our DFT code (PAW, 480 eV, dipole correction) relaxed up to 6 Å on each side of the interface, and the same atoms of each slab alone, for up to three pairs of endings. The values are those of the pair with the highest work of separation less the cost of its two cuts, which is the potential's less what the bare slabs gain in DFT.", "check_against_measurements": {"summary": "The works were compared with published values for 30 pairs. The 6 pairs of solid elements, whose values rest on estimated surface energies, were 0.27 J/m² off (root mean square), but the 24 of a metal on a carbide, nitride or boride, mostly measured as liquid drops and then raised by 28% (the median by which the solid metals' calculated surface energies exceed their liquids' measured surface tensions), were 1.3 J/m² too high on average, and their differences hardly beat predicting none (1.15 against 1.26 J/m²). The work functions of 41 faces, nearly all of elements, were 0.31 eV off, and 0.11 eV too low on average. Works between other compounds, and the distance, are unchecked. About a fifth of the library was added after this comparison: most of its magnets, ordered alloys and semimetals, every crystal of over 24 atoms, and those with Pr, Nd or a noble gas.", "properties": {"work of separation": {"bar": "missed, with an error in a change of 1.18 J/m², against a bar of 0.45 and 1.44 for predicting no change", "least_change_taken_as_resolved": "1.45 J/m²"}, "contact potential": {"bar": "missed, with an error in a change of 0.41 eV, against a bar of 0.30 and 0.82 for predicting no change", "least_change_taken_as_resolved": "0.45 eV"}}}, "warnings": ["Only those faces of Zr₂Se that have small cells were tried, so it may have one of lower energy.", "Nothing tests how far the two crystals would react in time, or whether this interface could be grown. Other faces, endings or oxygen contents can give very different values."], "caution": "Some of these results are doubtful; see the notes after them.", "substrate": {"formula": "CuSe2", "space_group": "Pnnm", "lattice_lengths_A": [5.006, 6.195, 3.737], "face": "(010)", "cells_in_the_ending": 1, "outer_planes_before_relaxing": "Se, Cu at 0.7 Å, Se at 1.4 Å", "on_the_relaxed_bare_face": "each element's outermost atom lies at a depth of 0.0 Å for Se and 0.9 Å for Cu", "bare_work_function_eV": 5.21}, "film": {"formula": "Zr2Se", "space_group": "Pnnm", "lattice_lengths_A": [12.661, 15.819, 3.618], "face": "(110)", "cells_in_the_ending": 1, "outer_planes_before_relaxing": "Zr₂, Zr at 0.5 Å, Zr at 1.0 Å, Se at 1.3 Å", "on_the_relaxed_bare_face": "each element's outermost atom lies at a depth of 0.0 Å for Zr and 1.1 Å for Se", "note": "The lattice lengths are the unstrained crystal's, and the bare levels the strained film's.", "bare_work_function_eV": 3.46}, "fit": "1 cell of Zr₂Se(110) on 4 of CuSe₂(010), with [001] along [001], in 74.8 Å² and 120 atoms; the film is strained by +3.3% and −1.2% in the plane and −0.8% along its normal", "values": {"work_of_separation_J_per_m2": 4.22, "shortest_distance_across_A": 2.55, "contact_potential_eV": -1.76}, "standard_errors": {}, "definitions": {"work_of_separation_J_per_m2": "The energy to part the interface into two relaxed slabs, with the film still strained.", "shortest_distance_across_A": "The shortest distance between an atom of the substrate and one of the film.", "contact_potential_eV": "The film's work function less the substrate's, on the bare faces that join."}, "search": ["the learned potential PET-MAD, with D3's dispersion, relaxed 48 placings of 3 pairs of endings, and has a work of separation of 4.31 J/m² for this one", "CuSe₂ ends, before relaxing and in one cell of its face, in Se, Cu at 0.7 Å, Se at 1.4 Å", "Zr₂Se ends, before relaxing and in one cell of its face, in Zr₂, Zr at 0.5 Å, Zr at 1.0 Å, Se at 1.3 Å"], "other_endings": ["in the same DFT with Zr₂Se ending in Zr, Zr at 0.5 Å, Zr at 1.0 Å, Se at 1.3 Å (the cut goes through a plane of Zr₂, and leaves it partly filled, with Zr), which ranks 0.64 J/m² behind: contact potential −2.07 eV and work of separation 3.63 J/m², with a bare work function of 3.14 eV for Zr₂Se and Zr–Se nearest across (its joined cell's furthest atom, of Cu, moved 2.28 Å; less sure, for a rearranged joined cell, the start of a reaction or of mixing and a slab that may have changed form)", "in the same DFT with Zr₂Se ending in Zr, Zr at 0.5 Å, Se at 0.8 Å, Zr₂Se₂ at 1.2 Å, which ranks 1.17 J/m² behind: contact potential −2.01 eV and work of separation 3.05 J/m², with a bare work function of 3.21 eV for Zr₂Se and Zr–Se nearest across (its joined cell's furthest atom, of Cu, moved 2.73 Å; less sure, for a rearranged joined cell, the start of a reaction or of mixing and a slab that may have changed form)"], "bonding": "shortest distance across 2.55 Å (Zr–Se, the film's atom first); contacts within 1.17 times their covalent radii and 0.7 Å of both atoms' shortest: Zr–Se 29.4 per nm² at 2.55–2.84 Å, Zr–Cu 5.3 per nm² at 2.67–3.18 Å", "structure": {"cell_A": [[3.737, 0.0, 0.0], [0.0, 20.024, 0.0], [0.0, 0.0, 44.8]], "symbols": "Se Cu Se Se Cu Se Se Cu Se Se Cu Se Se Cu Se Se Cu Se Se Cu Se Se Cu Se Se Cu Se Se Cu Se Se Cu Se Se Cu Se Se Cu Se Se Cu Se Se Cu Se Se Cu Se Zr Zr Se Zr Se Se Zr Zr Se Zr Se Zr Zr Zr Zr Se Zr Zr Se Zr Zr Zr Zr Se Zr Se Zr Zr Se Se Zr Se Zr Zr Zr Zr Zr Zr Se Zr Se Se Zr Zr Se Zr Se Zr Zr Zr Zr Se Zr Zr Se Zr Zr Zr Zr Se Zr Se Zr Zr Se Se Zr Se Zr Zr Zr Zr", "substrate_atoms": 48, "positions_from_the_learned_potential_A": [[3.73, 3.91, 6.51], [1.86, 2.55, 7.42], [3.73, 0.89, 7.78], [1.86, 3.47, 9.7], [3.73, 0.02, 10.33], [1.86, 1.56, 11.06], [0.39, 4.08, 13.07], [2.3, 3.1, 14.26], [2.67, 0.75, 14.96], [2.19, 3.67, 16.58], [0.79, 0.06, 16.32], [0.58, 1.41, 18.38], [3.73, 8.92, 6.51], [1.86, 7.56, 7.42], [3.73, 5.89, 7.78], [1.86, 8.47, 9.7], [3.73, 5.03, 10.33], [1.86, 6.57, 11.06], [0.19, 9.01, 12.82], [2.1, 7.47, 13.42], [0.25, 6.14, 14.32], [2.26, 9.11, 16.52], [0.32, 5.05, 16.44], [0.38, 6.66, 18.29], [3.73, 13.93, 6.51], [1.86, 12.56, 7.42], [3.73, 10.9, 7.78], [1.86, 13.48, 9.7], [3.73, 10.03, 10.33], [1.86, 11.57, 11.06], [3.71, 14.18, 12.92], [1.87, 12.6, 13.29], [0.06, 11.07, 13.92], [2.12, 12.86, 16.21], [0.46, 10.77, 16.2], [2.23, 11.22, 19.34], [3.73, 18.93, 6.51], [1.86, 17.57, 7.42], [3.73, 15.91, 7.78], [1.86, 18.49, 9.7], [3.73, 15.04, 10.33], [1.86, 16.58, 11.06], [3.14, 19.21, 13.17], [1.41, 17.59, 13.33], [3.53, 16.13, 14.31], [0.56, 18.02, 17.57], [0.32, 14.33, 15.68], [2.23, 14.88, 18.84], [2.25, 7.61, 38.29], [2.26, 0.66, 37.61], [0.39, 2.7, 37.66], [0.39, 5.5, 37.29], [2.26, 10.2, 37.51], [0.39, 18.66, 37.36], [0.39, 12.13, 37.01], [0.39, 15.95, 36.82], [2.26, 13.99, 36.29], [2.26, 3.47, 35.76], [2.26, 6.77, 35.73], [0.39, 8.89, 35.83], [0.39, 0.81, 35.35], [2.26, 18.29, 35.29], [2.26, 11.32, 34.81], [0.39, 16.49, 34.28], [0.39, 13.8, 34.1], [0.39, 5.78, 33.99], [0.39, 3.07, 33.74], [2.26, 8.22, 33.28], [2.26, 1.24, 32.81], [0.39, 18.72, 32.65], [0.39, 10.65, 32.34], [2.26, 12.75, 32.34], [2.26, 16.11, 32.34], [2.26, 5.64, 31.95], [0.39, 3.72, 31.11], [0.39, 7.33, 30.77], [0.39, 0.85, 30.77], [2.26, 9.38, 30.76], [0.39, 14.03, 30.76], [0.39, 16.84, 30.42], [2.26, 18.92, 30.12], [2.26, 11.83, 29.57], [2.26, 2.11, 29.19], [2.26, 5.3, 29.1], [2.26, 15.6, 28.73], [2.26, 8.51, 28.18], [0.39, 10.58, 27.88], [0.39, 13.39, 27.53], [2.26, 18.05, 27.54], [0.39, 6.56, 27.53], [0.39, 0.06, 27.53], [0.39, 3.68, 27.19], [2.26, 1.76, 26.35], [2.26, 11.31, 25.96], [2.26, 14.68, 25.97], [0.39, 16.78, 25.96], [0.39, 8.7, 25.64], [2.26, 6.16, 25.48], [2.26, 19.2, 25.0], [0.39, 4.31, 24.57], [0.4, 1.6, 24.34], [0.39, 13.67, 24.2], [0.38, 10.94, 23.95], [2.26, 16.13, 23.45], [2.25, 9.04, 23.14], [0.38, 6.48, 22.9], [0.4, 18.56, 22.51], [2.27, 0.67, 22.58], [2.25, 3.77, 22.59], [2.25, 13.5, 22.13], [0.37, 11.54, 21.34], [0.38, 15.18, 20.86], [0.38, 8.68, 21.11], [2.28, 17.42, 20.86], [0.42, 1.69, 20.92], [0.38, 4.48, 20.73], [2.25, 6.65, 20.29], [2.43, 19.43, 18.82], [0.38, 9.27, 18.44], [0.33, 12.97, 18.22]], "relaxed_positions_A": [[3.73, 3.91, 6.51], [1.86, 2.55, 7.42], [3.73, 0.89, 7.78], [1.86, 3.47, 9.7], [3.73, 0.02, 10.33], [1.86, 1.56, 11.06], [0.41, 4.04, 13.18], [2.31, 3.15, 14.46], [2.74, 0.76, 15.0], [2.26, 3.62, 16.78], [0.86, 0.03, 16.37], [0.65, 1.34, 18.46], [3.73, 8.92, 6.51], [1.86, 7.56, 7.42], [3.73, 5.89, 7.78], [1.86, 8.47, 9.7], [3.73, 5.03, 10.33], [1.86, 6.57, 11.06], [0.16, 8.98, 12.88], [2.06, 7.44, 13.42], [0.23, 6.13, 14.34], [2.22, 9.14, 16.54], [0.4, 5.02, 16.5], [0.37, 6.7, 18.31], [3.73, 13.93, 6.51], [1.86, 12.56, 7.42], [3.73, 10.9, 7.78], [1.86, 13.48, 9.7], [3.73, 10.03, 10.33], [1.86, 11.57, 11.06], [3.72, 14.16, 12.96], [1.88, 12.57, 13.28], [0.06, 11.07, 13.95], [2.11, 12.86, 16.2], [0.34, 10.83, 16.26], [2.2, 11.25, 19.38], [3.73, 18.93, 6.51], [1.86, 17.57, 7.42], [3.73, 15.91, 7.78], [1.86, 18.49, 9.7], [3.73, 15.04, 10.33], [1.86, 16.58, 11.06], [3.24, 19.18, 13.23], [1.5, 17.58, 13.4], [3.52, 16.17, 14.3], [0.59, 18.03, 17.67], [0.29, 14.31, 15.62], [2.21, 14.85, 18.89], [2.23, 7.64, 38.34], [2.24, 0.7, 37.65], [0.37, 2.74, 37.7], [0.37, 5.54, 37.34], [2.24, 10.24, 37.56], [0.37, 18.69, 37.4], [0.37, 12.16, 37.05], [0.36, 15.98, 36.86], [2.24, 14.03, 36.34], [2.24, 3.5, 35.8], [2.24, 6.8, 35.78], [0.37, 8.92, 35.87], [0.37, 0.84, 35.39], [2.24, 18.32, 35.34], [2.24, 11.35, 34.86], [0.37, 16.52, 34.33], [0.37, 13.83, 34.15], [0.37, 5.82, 34.04], [0.37, 3.11, 33.78], [2.24, 8.25, 33.33], [2.24, 1.28, 32.86], [0.37, 18.75, 32.69], [0.37, 10.68, 32.38], [2.24, 12.79, 32.38], [2.24, 16.14, 32.38], [2.24, 5.67, 32.0], [0.37, 3.75, 31.16], [0.37, 7.37, 30.82], [0.37, 0.88, 30.81], [2.23, 9.41, 30.81], [0.37, 14.06, 30.81], [0.37, 16.88, 30.47], [2.24, 18.95, 30.16], [2.24, 11.86, 29.62], [2.24, 2.15, 29.24], [2.24, 5.33, 29.15], [2.24, 15.63, 28.77], [2.24, 8.54, 28.22], [0.37, 10.61, 27.93], [0.37, 13.43, 27.58], [2.24, 18.08, 27.59], [0.37, 6.59, 27.57], [0.37, 0.1, 27.58], [0.37, 3.72, 27.24], [2.24, 1.79, 26.4], [2.23, 11.34, 26.01], [2.24, 14.71, 26.01], [0.37, 16.81, 26.01], [0.37, 8.73, 25.69], [2.24, 6.19, 25.53], [2.24, 19.23, 25.05], [0.37, 4.36, 24.62], [0.37, 1.65, 24.37], [0.36, 13.69, 24.25], [0.36, 10.94, 23.98], [2.24, 16.1, 23.51], [2.23, 9.06, 23.17], [0.36, 6.49, 22.88], [0.39, 18.58, 22.55], [2.25, 0.66, 22.63], [2.23, 3.79, 22.61], [2.23, 13.5, 22.19], [0.35, 11.57, 21.37], [0.36, 15.16, 20.86], [0.36, 8.7, 21.15], [2.26, 17.36, 20.95], [0.4, 1.71, 20.97], [0.36, 4.47, 20.76], [2.23, 6.58, 20.29], [2.47, 19.38, 19.03], [0.34, 9.32, 18.46], [0.31, 12.96, 18.2]], "largest_force_eV_per_A": 0.029}, "notes_on_the_results": {"warnings": ["The joined cell has rearranged, moving an atom of Cu in CuSe₂ by 2.9 Å and an atom of Zr in Zr₂Se by 2.2 Å, and another search could end elsewhere.", "The crystals have begun to react or mix, and the values include that. These atoms have lost at least half of their shortest bonds to their own crystal, and are bonded to the other: 5 Se of CuSe₂ (from Cu to Zr), 1 Se of CuSe₂ (from Se to Zr), 1 Zr of Zr₂Se (from Se to Se) and 2 Zr of Zr₂Se (from Zr to Se).", "In the joined cell, through much of the slab of CuSe₂, some distances between neighbours have changed by about 0.5 Å beyond any strain, so it may no longer have the structure that is named."]}, "run_times": ["structure search with the learned potential PET-MAD and D3 (120 atoms): 321 s on 16 vCPUs (Intel Xeon).", "r²SCAN+rVV10 relaxation of a slab in our DFT code, 7 runs (48 to 120 atoms): 58 to 1,616 s each on 16 vCPUs (AMD EPYC).", "r²SCAN+rVV10 single point of a slab in our DFT code, 7 runs (48 to 120 atoms): 77 to 502 s each on 16 vCPUs (AMD EPYC, Intel Xeon)."]}